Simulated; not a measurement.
{"formula": "Ca3Pd5In6", "space_group": "Pmmn", "property": "orbital make-up of the electronic states", "method": {"name": "r²SCAN, with Löwdin's projections of the states", "program": "our DFT code", "known_error": "In our tests on 61 crystals, our DFT code and VASP agreed within 0.05 eV on a centre and 1 point on a share nine times in ten, but another choice of orbitals often changes a share by 10 to 60% of itself, and typically moves a centre by 0.1 eV, or by 0.3 for an early metal's d and 0.7 for a metal's p."}, "notes": ["Our DFT code projects the states on free atoms' orbitals, made orthogonal by Löwdin's method, and our own script averages over energy, so counts and shares are approximate.", "A shell's centre is the mean energy of the middle 80% of its filled states, over all its element's atoms, and its marks are the means around their 10% and 90% points. Its count includes its share of the bonds, so a formally empty shell has one too.", "Energies are from the Fermi level, and states are counted down to −12 eV, or −17 for In 5s and In 5p. A shell may have gaps between its marks, so its centre is a mean and needn't be a level. Weight in a distant band can pull a mark far out, and the centre too.", "Densities of states are of both spins, and are converged to about 5%, except beside narrow peaks and in dips. Those at the Fermi level are averaged over about 0.1 eV, so beside a steep edge they take in its tail.", "The rest of the states lies in shells that aren't named, such as most elements' outer s, or in no orbital, as between the atoms. Most metals' empty p shells aren't projected on, so their neighbours' counts and shares take in part of that weight.", "The empty d shell of Ca is projected on for the shares, and not for the counts.", "The d shell of Ca is wide enough to take in part of the neighbours' states, so its weight at the Fermi level can be too high.", "These states are calculated without spin–orbit coupling, which would split In 5p."], "values": {"filled_shells": {"Pd 4d": {"electrons_per_atom": 9.4, "centre_eV": -3.05, "lower_mark_eV": -4.2, "upper_mark_eV": -1.9}, "In 5s": {"electrons_per_atom": 1.2, "centre_eV": -5.76, "lower_mark_eV": -8.0, "upper_mark_eV": -1.4}, "In 5p": {"electrons_per_atom": 2.3, "centre_eV": -2.71, "lower_mark_eV": -6.2, "upper_mark_eV": -0.4}}, "states_at_the_fermi_level_per_eV_per_atom": 0.49, "mean_states_per_eV_per_atom_in_ranges_from_the_fermi_level": {"−1.5 to 0 eV": 0.44, "−0.3 to 0 eV": 0.46, "0 to 0.3 eV": 0.45, "0 to 1.5 eV": 0.37}, "shares_at_the_fermi_level_percent": {"In 5p": 51, "Ca 3d": 18, "Pd 4d": 17, "In 5s": 6, "the rest": 9}, "states_at_the_fermi_level_per_eV_per_atom_of_its_element": {"Ca 3d": 0.4, "Pd 4d": 0.23, "In 5s": 0.064, "In 5p": 0.59}}, "structure": {"origin_choice": 2, "cell": {"a": 4.512, "b": 13.601, "c": 9.802}, "sites": [["Ca", "2a", 0.25, 0.25, 0.2249], ["Ca", "4e", 0.25, 0.5489, 0.2518], ["Pd", "2a", 0.25, 0.25, 0.7069], ["Pd", "4e", 0.25, 0.1365, 0.9513], ["Pd", "4e", 0.25, 0.5907, 0.6395], ["In", "2b", 0.25, 0.75, 0.1002], ["In", "2b", 0.25, 0.75, 0.4651], ["In", "4e", 0.25, 0.0954, 0.5164], ["In", "4e", 0.25, 0.5683, 0.9153]], "relaxed_in": "r²SCAN", "starting_structure": "a calculated one from the Alexandria database"}, "ground_state": {"method": "r²SCAN", "program": "our DFT code", "energy_above_hull_meV_per_atom": 24, "magnetic_order": "none"}, "notes_on_the_results": {"notes": ["Within 1.5 eV of the Fermi level the density of states, per eV and atom and averaged over about 0.1 eV, is highest (0.49) at the Fermi level. Within 1.5 eV of the Fermi level it is lowest (0.28) at +1.40 eV."]}, "run_times": {"this_property": ["Our DFT code, r²SCAN single point with density of states, 2 runs (28 atoms, 96 k-points, 525-point k-mesh for the density of states): 3.2 to 4.1 min each on 16 vCPUs (Intel Xeon).", "Of these, the runs added for the analysis of the shells (methods run: r²SCAN) used 66 vCPU-minutes.", "Of these, the runs added for the analysis of the Fermi level (methods run: r²SCAN) used 51 vCPU-minutes.", "A calculation may also rest on runs that weren't added for it."]}}